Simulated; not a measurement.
{"formula": "C16H20AuN4NaO4S6", "space_group": "P-1", "property": "effective masses", "method": {"name": "r²SCAN+rVV10 without spin–orbit coupling or phonons, as the bare bands' conductivity masses, averaged over each edge's carriers at 300 K", "program": "The DFT code and BoltzTraP2 26.3.1", "known_error": "In our tests against HSE06 with spin–orbit coupling, r²SCAN's mean masses were 8% off for the electrons of 12 semiconductors and 13% off for the holes of nine, which were mostly too light."}, "notes": ["A carrier's mass is the harmonic mean over directions.", "The distance to the next band is the least at one k-point, among the states within 0.1 eV of the edge.", "Values are capped at 50 mₑ. A heavier mass is only rough, and the interpolation's noise can make it far too light.", "Coordinates of k are in the reciprocal axes of the conventional cell.", "The remaining notes are on the crystal's structure and ground state.", "In our tests on compounds of Rh, Ir, Pd, Pt or Au with oxygen or a halogen, the gap in r²SCAN+rVV10 was typically 30 to 50% narrower than HSE06's, which may itself be too wide."], "structure": {"cell": {"a": 7.26, "b": 9.083, "c": 9.941, "alpha": 64.23, "beta": 77.7, "gamma": 87.15}, "sites": [["Na", "1a", 0, 0, 0], ["Au", "1b", 0, 0, 0.5], ["C", "2i", 0.0169, 0.5554, 0.3088], ["C", "2i", 0.053, 0.3911, 0.3673], ["C", "2i", 0.163, 0.669, 0.2762], ["C", "2i", 0.2003, 0.3524, -0.0014], ["C", "2i", 0.2348, 0.3365, 0.3989], ["C", "2i", 0.3249, 0.7914, 0.8897], ["C", "2i", 0.3456, 0.6144, 0.3064], ["C", "2i", 0.3794, 0.4466, 0.3698], ["O", "2i", 0.1993, 0.2135, 0.9678], ["O", "2i", 0.2647, 0.9548, 0.845], ["N", "2i", 0.1554, 0.833, 0.213], ["N", "2i", 0.4709, 0.7389, 0.2652], ["H", "2i", 0.1214, 0.4028, 0.711], ["H", "2i", 0.1075, 0.3217, 0.1099], ["H", "2i", 0.1486, 0.4597, 0.9122], ["H", "2i", 0.2043, 0.7041, 0.931], ["H", "2i", 0.2613, 1.0039, 0.7369], ["H", "2i", 0.3011, 0.2299, 0.8798], ["H", "2i", 0.342, 0.3837, 0.0032], ["H", "2i", 0.3989, 0.7636, 0.982], ["H", "2i", 0.4221, 0.779, 0.7952], ["H", "2i", 0.5157, 0.4045, 0.3954], ["S", "2i", 0.1299, 0.7467, 0.5996], ["S", "2i", 0.2829, 0.1283, 0.4722], ["S", "2i", 0.3613, 0.9072, 0.1967]], "relaxed_in": "r²SCAN+rVV10", "starting_structure": "a measured one from the Crystallography Open Database"}, "values": {"electron_mass_mₑ": 1.9, "electron_masses_by_direction_mₑ": {"at 16° from the normal to the ac plane": 0.72, "at 3° from [10−1]": 5.7, "at 23° from [1−11]": "over 50"}, "electron_density_of_states_mass_mₑ": 4.4, "effective_density_of_conduction_states_at_300_K_per_cm3": 2.3e+20, "conduction_bottom_at": "zone-boundary point k = (0.5, −0.5, 0)", "distance_to_the_next_conduction_band_eV": 0.03, "hole_mass_mₑ": 1.5, "hole_masses_by_direction_mₑ": {"at 12° from b": 0.55, "at 9° from [10−1]": 7.8, "at 23° from [1−11]": "over 50"}, "hole_density_of_states_mass_mₑ": 4.8, "effective_density_of_valence_states_at_300_K_per_cm3": 2.7e+20, "valence_top_at": "zone-boundary point k = (0.5, −0.5, 0)", "distance_to_the_next_valence_band_eV": 0.35}, "ground_state": {"method": "r²SCAN+rVV10", "program": "dft", "energy_above_hull_meV_per_atom": 215, "magnetic_order": "none"}, "notes_on_the_results": {"notes": ["Electrons, whose edge lies at the zone-boundary point k = (0.5, −0.5, 0): 0.72 mₑ at 16° from the normal to the ac plane, 5.74 at 3° from [10−1] and 64 at 23° from [1−11], with a harmonic mean of 1.89. Their density-of-states mass, with all bands and valleys, is 4.40 mₑ. At the edge's own wavevector, the next band lies 0.13 eV higher. Among the states within 0.1 eV of the edge, that vertical distance falls to about 0.03 eV.", "Holes, whose edge lies at the zone-boundary point k = (0.5, −0.5, 0): 0.55 mₑ at 12° from b, 7.75 at 9° from [10−1] and 120 at 23° from [1−11], with a harmonic mean of 1.53. Their density-of-states mass, with all bands and valleys, is 4.83 mₑ. At the edge's own wavevector, the next band lies 0.53 eV lower. Among the states within 0.1 eV of the edge, that vertical distance falls to about 0.35 eV."]}, "run_times": {"this_property": ["r²SCAN+rVV10 single point with band energies, 5 runs (52 atoms, 24 k-points): from 23 s (bands at 50 k-points) to 64 s (bands at 267 k-points) on 16 vCPUs, summing to 3.9 min.", "BoltzTraP2, band interpolation and Boltzmann transport (52 atoms, 5 bands, 557 irreducible k-points): 5 s on 4 vCPUs (AMD EPYC).", "Together these used 62 vCPU-minutes."]}}